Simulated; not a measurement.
{"material": "amorphous Sc₀.₆Al₀.₄O₀.₉₁N₀.₃₉ on 4H-SiC", "family": "amorphous insulators on GaN and silicon carbide", "design": {"channel": "4H-SiC", "host": "Sc", "guest": "Al", "share": 0.4, "nitrogen": 0.3}, "what": "one cell of amorphous Sc₀.₆Al₀.₄O₀.₉₁N₀.₃₉", "formula": "Al20Sc30N20O45", "method": "Quenched from the melt with the learned potential PET-MAD, which also gave the vibrations, and relaxed with its cell in r²SCAN (our DFT code). The gap with vibrations is from one snapshot, so its difference from the gap at rest is noisy. A gap is at Γ. It passes over one filled level for every 20 anions, and up to as many empty ones that are spread over fewer than ten atoms. The number of empty levels that are passed over is 0 in r²SCAN, 0 in HSE06, and in dielectric-dependent PBE0 0 at rest and 1 in the snapshot. So those four gaps may not all end on the same level. With no empty level passed over in each, and the same filled ones, the gaps would be 3.30, 4.16, 4.79 and 4.55 eV. Our DFT code is version 0.2.0, and VASP is version 6.6.1, in our patched build r10. PET-MAD gives forces in two ways, as the gradient of its energy and by a quicker direct prediction, which needn't agree with it. This cell was quenched with the gradient, and the glasses in the method's own check against measurements with the direct forces. The optical permittivity is from r²SCAN in VASP.", "check_against_measurements": {"summary": "Barriers for holes were compared with 18 photoemission values from three groups, mostly of simple oxides on GaN. A change of insulator within one group's values was 0.63 eV off, against 1.03 eV for predicting no change, but among the metal oxides alone it was hardly better than predicting no change. Barriers for electrons failed the same check (1.6 eV off, no better than no change), and oxynitrides, the interface's own dipole and the other properties are unchecked.", "properties": {"barrier for holes": {"bar": "missed, with an error in a change of 0.63 eV, where 0.5 was allowed and predicting no change gives 1.03", "least_change_taken_as_resolved": "0.65 eV"}}, "failed": {"barrier for electrons": "an error in a change of 1.63 eV, against a bar of 0.50 and 1.60 for predicting no change"}}, "known_limit": "Against 12 measured cases on GaN and SiC, ten of this method's conduction edges were within about 0.8 eV, as often high as low. MgO's was about 3 eV too low, and that of an oxide of Al and Ti 1.5 eV too high. So a change in the barrier for electrons between insulators was no better than predicting none.", "caveats": ["By our own rule, a cell is partly crystallised if its cations' strongest Bragg peak is over half a perfect crystal's. Glassy ones have 0.15 to 0.4 of it, and some lie between.", "The hybrid's gaps of these glasses can miss those of real films by about 2 eV either way. Silica's is 9.9 eV against a measured 8.9 (Afanas'ev and Stesmans, 2000), and MgO's barriers on GaN are 2.3 eV for holes and 0.1 for electrons, against a measured 1.2 and 2.8 (Supardan and colleagues, 2019)."], "quench_ps": 13.8, "partly_crystallised": false, "density_g_cm3": 3.337, "optical_permittivity_zz": 4.237, "gap_ev": {"r2scan": 3.3, "hse06": 4.163, "dielectric_dependent_pbe0": 4.787, "dielectric_dependent_pbe0_with_vibrations": 4.672}, "cations": {"Al": {"anions_around": 4.15, "median_bond_angstrom": 1.814}, "Sc": {"anions_around": 5.433, "median_bond_angstrom": 2.145}}, "largest_force_left_ev_angstrom": 0.024, "structure_from_learned_potential": {"lattice_angstrom": [[11.294, 0.0, 0.0], [0.0, 11.294, 0.0], [0.0, 0.0, 11.294]], "sites_fractional": [["N", 0.0703, 0.2409, 0.4025], ["Sc", 0.9845, 0.8833, 0.6168], ["Sc", 0.8105, 0.7092, 0.869], ["O", 0.2435, 0.4245, 0.0313], ["Sc", 0.6418, 0.8318, 0.1387], ["N", 0.0738, 0.3369, 0.668], ["Sc", 0.3752, 0.9109, 0.3339], ["Al", 0.7504, 0.7588, 0.5487], ["O", 0.3661, 0.0567, 0.7492], ["N", 0.5331, 0.9507, 0.2541], ["N", 0.7389, 0.4283, 0.6915], ["O", 0.8296, 0.1044, 0.6901], ["O", 0.2935, 0.0712, 0.3698], ["O", 0.3613, 0.6988, 0.9847], ["N", 0.4093, 0.5395, 0.3749], ["Sc", 0.4029, 0.3254, 0.0216], ["Sc", 0.6701, 0.0114, 0.3543], ["O", 0.9097, 0.7897, 0.0244], ["O", 0.9709, 0.3517, 0.9018], ["Sc", 0.5905, 0.572, 0.3409], ["Sc", 0.8838, 0.4266, 0.1922], ["Al", 0.0592, 0.2003, 0.2441], ["Sc", 0.6542, 0.4063, 0.863], ["Sc", 0.2358, 0.812, 0.5884], ["Al", 0.2398, 0.5888, 0.0075], ["O", 0.8452, 0.2777, 0.5426], ["Al", 0.1986, 0.7366, 0.2557], ["Al", 0.8536, 0.5534, 0.6885], ["Al", 0.2983, 0.5993, 0.4843], ["Sc", 0.1952, 0.3339, 0.503], ["N", 0.2005, 0.1963, 0.1577], ["O", 0.493, 0.5345, 0.776], ["O", 0.6937, 0.8027, 0.9596], ["O", 0.6518, 0.0085, 0.8238], ["N", 0.2749, 0.8609, 0.1869], ["Al", 0.1998, 0.2618, 0.7413], ["O", 0.7474, 0.2545, 0.8689], ["O", 0.4076, 0.9144, 0.5164], ["O", 0.1654, 0.1817, 0.87], ["Sc", 0.6161, 0.5615, 0.6413], ["N", 0.4557, 0.2298, 0.1771], ["Al", 0.6478, 0.5344, 0.0721], ["N", 0.6202, 0.6778, 0.4862], ["O", 0.2479, 0.8262, 0.7897], ["Al", 0.7306, 0.1097, 0.9209], ["N", 0.6077, 0.3739, 0.3939], ["N", 0.1546, 0.9798, 0.5915], ["O", 0.3319, 0.3125, 0.3771], ["Sc", 0.8513, 0.1042, 0.1509], ["Al", 0.9144, 0.4928, 0.9349], ["Al", 0.3581, 0.8438, 0.0481], ["Al", 0.3238, 0.1945, 0.2684], ["N", 0.7528, 0.5356, 0.9452], ["O", 0.9117, 0.4971, 0.3431], ["O", 0.7068, 0.433, 0.1772], ["Sc", 0.3733, 0.6873, 0.803], ["O", 0.6877, 0.1131, 0.5105], ["Al", 0.5856, 0.8772, 0.8808], ["Sc", 0.0359, 0.6467, 0.4507], ["O", 0.7406, 0.1575, 0.2841], ["O", 0.7762, 0.9127, 0.241], ["Sc", 0.4989, 0.075, 0.0829], ["Sc", 0.0937, 0.0623, 0.432], ["N", 0.0204, 0.0313, 0.2417], ["O", 0.9616, 0.5401, 0.0806], ["Sc", 0.6574, 0.2976, 0.5587], ["Al", 0.9476, 0.9204, 0.9441], ["O", 0.9538, 0.5307, 0.5727], ["O", 0.4839, 0.1882, 0.9363], ["O", 0.2343, 0.6078, 0.1733], ["O", 0.9479, 0.8552, 0.7999], ["O", 0.8659, 0.0471, 0.971], ["Sc", 0.1049, 0.5185, 0.6907], ["O", 0.6726, 0.1049, 0.0663], ["Al", 0.6748, 0.0507, 0.6664], ["O", 0.5092, 0.8049, 0.7699], ["Sc", 0.3182, 0.0588, 0.5748], ["O", 0.6766, 0.9019, 0.5875], ["O", 0.8883, 0.7701, 0.4725], ["Sc", 0.5176, 0.8037, 0.5891], ["O", 0.2771, 0.4809, 0.6096], ["O", 0.0344, 0.7397, 0.2467], ["O", 0.2804, 0.2238, 0.6095], ["Sc", 0.9615, 0.3868, 0.4656], ["N", 0.1548, 0.5016, 0.4187], ["Sc", 0.9292, 0.8871, 0.3212], ["O", 0.5085, 0.8925, 0.0194], ["N", 0.928, 0.9983, 0.4734], ["Al", 0.4546, 0.3954, 0.436], ["N", 0.2269, 0.7422, 0.4152], ["Sc", 0.0923, 0.7307, 0.8231], ["O", 0.5346, 0.4408, 0.0101], ["O", 0.355, 0.3172, 0.7966], ["O", 0.0943, 0.9565, 0.9701], ["O", 0.4951, 0.3972, 0.5905], ["O", 0.3751, 0.6862, 0.6082], ["Sc", 0.6259, 0.2856, 0.2385], ["Al", 0.847, 0.1216, 0.5307], ["Sc", 0.8883, 0.2814, 0.7439], ["Al", 0.0037, 0.691, 0.0971], ["O", 0.2257, 0.5776, 0.8305], ["Al", 0.3936, 0.4372, 0.7033], ["N", 0.9516, 0.2637, 0.1418], ["N", 0.0859, 0.7202, 0.6267], ["Sc", 0.1709, 0.0053, 0.1239], ["O", 0.1218, 0.6937, 0.9988], ["O", 0.3183, 0.9943, 0.0008], ["Sc", 0.2612, 0.4708, 0.276], ["Sc", 0.2275, 1.0, 0.8504], ["Al", 0.4506, 0.1802, 0.7858], ["O", 0.6165, 0.6552, 0.1716], ["N", 0.9601, 0.5869, 0.812], ["Sc", 0.1038, 0.2881, 0.0105], ["N", 0.7532, 0.6809, 0.6922], ["O", 0.5696, 0.1787, 0.6838]]}, "structure_after_r2scan": {"lattice_angstrom": [[11.407, -0.194, 0.068], [-0.194, 11.285, -0.186], [0.068, -0.186, 11.172]], "sites_fractional": [["N", 0.0714, 0.2374, 0.4053], ["Sc", 0.9838, 0.8815, 0.6172], ["Sc", 0.8107, 0.7069, 0.872], ["O", 0.2423, 0.4245, 0.0282], ["Sc", 0.6374, 0.831, 0.1378], ["N", 0.0764, 0.3359, 0.6731], ["Sc", 0.3729, 0.9103, 0.3333], ["Al", 0.7501, 0.7589, 0.551], ["O", 0.3641, 0.0598, 0.7446], ["N", 0.5326, 0.9465, 0.2545], ["N", 0.7358, 0.4287, 0.6905], ["O", 0.8318, 0.1065, 0.6923], ["O", 0.2921, 0.0708, 0.3657], ["O", 0.3596, 0.7, 0.9834], ["N", 0.4121, 0.5361, 0.3726], ["Sc", 0.3993, 0.3247, 0.0202], ["Sc", 0.6683, 0.0085, 0.3576], ["O", 0.9118, 0.7906, 0.0279], ["O", 0.9735, 0.3537, 0.9057], ["Sc", 0.5921, 0.5674, 0.3387], ["Sc", 0.8802, 0.4261, 0.1885], ["Al", 0.0597, 0.1994, 0.2449], ["Sc", 0.6571, 0.3954, 0.8615], ["Sc", 0.2348, 0.813, 0.5883], ["Al", 0.237, 0.5902, 0.0063], ["O", 0.849, 0.2775, 0.5433], ["Al", 0.1974, 0.7356, 0.2547], ["Al", 0.8541, 0.5528, 0.6857], ["Al", 0.2988, 0.5984, 0.4816], ["Sc", 0.1953, 0.3344, 0.5051], ["N", 0.1999, 0.2009, 0.158], ["O", 0.4855, 0.5433, 0.774], ["O", 0.6949, 0.8057, 0.9579], ["O", 0.6527, 0.011, 0.8262], ["N", 0.2714, 0.8619, 0.1848], ["Al", 0.2003, 0.2624, 0.7439], ["O", 0.7564, 0.2553, 0.8713], ["O", 0.4095, 0.9189, 0.5156], ["O", 0.1655, 0.1815, 0.8707], ["Sc", 0.6156, 0.5632, 0.6467], ["N", 0.454, 0.2281, 0.1756], ["Al", 0.6485, 0.5321, 0.0721], ["N", 0.6201, 0.6737, 0.4894], ["O", 0.248, 0.8282, 0.7901], ["Al", 0.7365, 0.1121, 0.9237], ["N", 0.6069, 0.3709, 0.3926], ["N", 0.1536, 0.9786, 0.589], ["O", 0.3305, 0.3123, 0.3786], ["Sc", 0.8486, 0.1022, 0.1577], ["Al", 0.9148, 0.4934, 0.9346], ["Al", 0.3576, 0.8461, 0.0462], ["Al", 0.3218, 0.1952, 0.2672], ["N", 0.7546, 0.5317, 0.9456], ["O", 0.9136, 0.4959, 0.3417], ["O", 0.7035, 0.4357, 0.1799], ["Sc", 0.3701, 0.6885, 0.7993], ["O", 0.6898, 0.1116, 0.5149], ["Al", 0.5897, 0.8759, 0.8784], ["Sc", 0.0366, 0.6444, 0.4506], ["O", 0.7381, 0.1574, 0.2895], ["O", 0.7736, 0.9143, 0.2405], ["Sc", 0.498, 0.078, 0.074], ["Sc", 0.0921, 0.0615, 0.431], ["N", 0.0194, 0.0293, 0.241], ["O", 0.9598, 0.5427, 0.082], ["Sc", 0.6596, 0.2985, 0.5563], ["Al", 0.9474, 0.9219, 0.9478], ["O", 0.9566, 0.5243, 0.5725], ["O", 0.4846, 0.1918, 0.9333], ["O", 0.232, 0.6042, 0.1739], ["O", 0.9477, 0.8544, 0.8017], ["O", 0.8637, 0.0448, 0.9759], ["Sc", 0.1048, 0.5174, 0.6935], ["O", 0.6721, 0.1188, 0.0687], ["Al", 0.6761, 0.0529, 0.6695], ["O", 0.5115, 0.803, 0.7658], ["Sc", 0.3159, 0.0611, 0.5697], ["O", 0.6773, 0.9014, 0.5878], ["O", 0.8883, 0.7674, 0.4732], ["Sc", 0.5148, 0.8043, 0.5836], ["O", 0.2798, 0.4809, 0.6097], ["O", 0.035, 0.7406, 0.2499], ["O", 0.2788, 0.2253, 0.6092], ["Sc", 0.9649, 0.3839, 0.4573], ["N", 0.1556, 0.4977, 0.419], ["Sc", 0.9247, 0.8836, 0.3191], ["O", 0.5085, 0.8934, 0.0158], ["N", 0.9271, 0.9967, 0.4743], ["Al", 0.4554, 0.3944, 0.4358], ["N", 0.2316, 0.7386, 0.413], ["Sc", 0.0904, 0.7353, 0.8258], ["O", 0.5351, 0.4377, 0.0078], ["O", 0.3565, 0.3185, 0.799], ["O", 0.0946, 0.9578, 0.9695], ["O", 0.4955, 0.3949, 0.5913], ["O", 0.3705, 0.6906, 0.6051], ["Sc", 0.626, 0.2797, 0.2337], ["Al", 0.8483, 0.121, 0.5317], ["Sc", 0.8935, 0.2825, 0.7415], ["Al", 0.0035, 0.6938, 0.098], ["O", 0.2202, 0.5792, 0.8309], ["Al", 0.3927, 0.4365, 0.7022], ["N", 0.9521, 0.263, 0.1486], ["N", 0.0837, 0.7217, 0.6262], ["Sc", 0.1712, 0.0043, 0.1264], ["O", 0.1233, 0.6965, 0.002], ["O", 0.3213, 0.9965, 0.0017], ["Sc", 0.2615, 0.4672, 0.2729], ["Sc", 0.2298, 0.0022, 0.8506], ["Al", 0.4503, 0.1841, 0.7825], ["O", 0.6173, 0.6549, 0.1721], ["N", 0.9596, 0.5867, 0.8116], ["Sc", 0.102, 0.2893, 0.0115], ["N", 0.7588, 0.681, 0.6927], ["O", 0.5747, 0.1837, 0.6886]]}, "run_times": ["r²SCAN and HSE06 on the channel's crystal in our DFT code (8 atoms): 8 s on 16 vCPUs (Intel Xeon).", "melt and quench of the insulator on the channel with PET-MAD, 10 runs (289 atoms): 1,029 to 3,092 s each on 16 vCPUs (AMD EPYC, Intel Xeon).", "r²SCAN relaxation of the stack in our DFT code, 10 runs (385 atoms): 173 to 408 s each on 16 vCPUs (AMD EPYC, Intel Xeon).", "melt, quench and vibrations of the glass with PET-MAD, on its energy's gradient, 6 runs (115 atoms): 3,860 to 3,958 s each on 4 vCPUs (AMD EPYC).", "r²SCAN relaxation of the glass in our DFT code, 6 runs (115 atoms): 94 to 267 s each on 16 vCPUs (AMD EPYC).", "levels of the glass in our DFT code, once with HSE06 and twice with dielectric-dependent PBE0, 6 runs (115 atoms): 225 to 533 s each on 16 vCPUs (AMD EPYC)."]}